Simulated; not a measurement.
{"formula": "SrRhSi", "space_group": "P4/nmm", "property": "electric field gradients and quadrupole couplings", "method": {"name": "r²SCAN+rVV10", "program": "dft", "known_error": "In our tests on 74 crystals, 83 quadrupole couplings of various elements lay typically 10% from the measured ones, and within 25% four times in five, though small ones can be far off."}, "notes": ["The gradients are for atoms at rest. Vzz is the tensor's principal value of largest size. A coupling is the size of eQVzz/h, for the isotope's tabulated quadrupole moment Q (Stone, IAEA, INDC(NDS)-0833, 2021)."], "caution": "Some of these results are doubtful; see the notes after them.", "structure": {"origin_choice": 2, "cell": {"a": 4.066, "c": 8.811}, "sites": [["Sr", "2c", 0.25, 0.25, 0.307], ["Rh", "2a", 0.75, 0.25, 0], ["Si", "2c", 0.25, 0.25, 0.8616]], "relaxed_in": "r²SCAN+rVV10", "starting_structure": "a calculated one from the Open Quantum Materials Database"}, "values": {"sites": {"Sr": {"Vzz_1e21_V_per_m2": -4.12, "asymmetry": 0.0, "Vzz_axis": "along c", "isotope": "87Sr", "quadrupole_coupling_size_MHz": 30.4, "highest_NQR_line_MHz": 5.07}, "Rh": {"Vzz_1e21_V_per_m2": 1.05, "asymmetry": 0.0}, "Si": {"Vzz_1e21_V_per_m2": 0.62, "asymmetry": 0.0}}}, "ground_state": {"method": "r²SCAN+rVV10", "program": "dft", "energy_above_hull_meV_per_atom": 0, "magnetic_order": "none"}, "notes_on_the_results": {"notes": ["At Rh and Si, a coarser mesh of k-points may change the gradient by up to a quarter, or by 0.04 × 10²¹ V/m² where it is small."]}, "run_times": {"this_property": ["r²SCAN+rVV10 single point with electric field gradients (6 atoms, 2,700 k-points): 9 s on 16 vCPUs (AMD EPYC).", "r²SCAN+rVV10 single point with electric field gradients (6 atoms, 1,210 k-points): 21 s on 4 vCPUs (AMD EPYC).", "Together these used 3.8 vCPU-minutes."]}}